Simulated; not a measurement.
{"formula": "Cs2LiPuBr6", "space_group": "P-3m1", "property": "magnetic ordering temperature, exchange couplings and magnons", "method": {"name": "r²SCAN+U (U = 1 eV on Pu) fit to collinear orders' energies, with a classical Monte Carlo", "program": "The DFT code and UppASD 6.0.2", "known_error": "Our tests had too few crystals with such spins to give its error."}, "notes": ["These values belong to the calculated collinear order, which may well not be the real one, and another order would have others.", "The couplings are from the energies of collinear orders, with the relaxed crystal held. 10 runs were made, in cells of up to 40 atoms. The k-meshes have 9 to 18 points. The order's distortion, which is averaged out of the structure, is left out of these runs too. It lowers the calculated order, so the model can understate that order's stability and its ordering temperature.", "The Curie–Weiss temperature is much rougher than an ordering temperature, and can have the wrong sign where couplings compete.", "With the same couplings, quantum spins S would have mean-field and Curie–Weiss temperatures (S + 1)/S times as large as these classical ones.", "With a U the couplings and magnons may still be too strong. Classical spins order too low, which can hide that in the temperature.", "The remaining notes are on the crystal's structure and ground state.", "An order of f orbitals can distort a crystal far more here than it really does.", "With spin–orbit coupling a gap in r²SCAN+U is usually too narrow, so it needn't be nearer the real one than the gap without.", "r²SCAN+U can choose the wrong magnetic order, or give one to a crystal that really has none."], "caution": "Some of these results are doubtful; see the notes after them.", "structure": {"cell": {"a": 7.815, "c": 6.861}, "sites": [["Cs", "2d", "1/3", "2/3", 0.2318], ["Li", "1a", 0, 0, 0], ["Pu", "1b", 0, 0, 0.5], ["Br", "6i", 0.1655, 0.8345, 0.76]], "relaxed_in": "r²SCAN+U (U = 1 eV on Pu)", "starting_structure": "a calculated one from the Alexandria database"}, "values": {"curie_temperature_K": null}, "ground_state": {"method": "r²SCAN+U", "program": "dft", "energy_above_hull_meV_per_atom": 11, "magnetic_order": "ferromagnetic", "kind_of_order_is_decided_in_this_method": false}, "notes_on_the_results": {"notes": ["Because of the f moments of Pu, none of the figures below is given as a value.", "They are fitted to E = −Σ J e·e over pairs of unit vectors, so a positive J favours parallel spins. There are 2 couplings, out to 7.8 Å, which take in those of longer bonds. The fit misses the energies by 0.00 meV per spin, where those energies span 0.16 meV per spin. The spins are Pu 5.0 μB, by the orders' net moments. Spin–orbit coupling is left out, and the functional describes the f moments of Pu badly, so what follows may be far from the truth. One of the orders lies 0.06 meV per spin below the calculated order.", "The chief couplings in meV, each with the first atom's number of such neighbours: Pu–Pu +0.05 (2 at 6.86 Å), −0.02 (6 at 7.82 Å).", "All of one atom's couplings add up to: Pu 0.00 meV.", "Cooled in UppASD, the model ends in a spiral with a period of about 12 Å, 0.07 meV per spin below this order. That gain is 99.4% of the cooled state's energy. In that state the Pu–Pu pairs at 7.82 Å that are parallel in this order have a mean cosine of −0.50.", "In a classical Monte Carlo (UppASD) the cooled state orders at 0.29 K, against 0.55 K in mean field. That state isn't the collinear order that was calculated. The Curie–Weiss temperature is 0.00 K for these classical spins.", "The remaining notes are on the crystal's structure and ground state.", "The crystal lies 11 meV per atom above another structure of this formula, one built by analogy with a form of Cs₂LiCeBr₆, in space group Fm-3m.", "The ground state's moments on plutonium are the spins alone, without the orbital moments that spin–orbit coupling brings. The real moments on plutonium, and their order, may be quite different, or they may vanish.", "The magnetic order is undecided, since the lowest states are too close to rank with confidence.", "An order of the f orbitals strains the crystal by up to 1.6% and shifts atoms by up to 0.10 Å, which is averaged out in the structure that is given."]}, "run_times": {"this_property": ["r²SCAN+U single point, 8 runs (spin-polarised): from 16 s to 1.9 min (both of those: 20 atoms, 18 k-points) on 16 vCPUs, summing to 7.4 min.", "r²SCAN+U single point, 2 runs (20 atoms, 18 k-points, spin-polarised): 2.4 to 4.4 min each on 4 vCPUs (Intel Xeon).", "UppASD, classical Heisenberg Monte Carlo temperature scan with the model's ground state (1 spin and 4 couplings per cell, supercells of some thousands of spins): 28 s on 16 vCPUs (AMD EPYC).", "Together these used 2.6 vCPU-hours."]}}